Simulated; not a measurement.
{"series": "surface segregation, as the face changes (dopant: Be; its sublattice: cation sites; crystal: InN; cover: none)", "what_changes": "the face", "about": "These values are gathered from the members' own records, and the series may have further members that aren't given here. A pair of members is compared in the methods that have both. The methods disagree on it if two put it in opposite orders, each by more than any stated margin, and it's otherwise too close to tell if one is within that margin. Signs are counted likewise. A percentage is null where the mean size is within the margin. Agreement between methods doesn't show that they're right.", "quantities": [{"quantity": "the segregation energy from a deep layer to the lowest site in the outermost layer of the atoms that it replaces, with any cover left in place, in eV", "methods_and_checks": ["Plane-wave PAW DFT on slabs in the DFT code, with no zero-point terms. The structures were relaxed with r²SCAN+rVV10, and any other method is a single point on those. This sort of step missed our check against measurements. Against 6 measured segregation enthalpies on Si(001) and Ge(001), r²SCAN+rVV10 was off by 0.29 eV on average (53% of their mean size), and too low in 4. On the same structures the error was 0.30 eV (53%) in HSE06-D3(BJ), 0.26 eV (47%) in rev-vdW-DF2, 0.28 eV (51%) in RPBE. Of 9 differences over 0.3 eV between those cases, r²SCAN+rVV10 had the right sign in 8, and was off by 0.39 eV (72%) on average. The references are all one laboratory's, from growth that may not have reached equilibrium, and no compound was checked. RPBE has no dispersion term, so can put a state that dispersion binds, as it does a large adsorbed molecule, far too high. The methods' agreement is therefore also counted without it. "], "members": [{"member": "(0001)-2×2 with metal adatoms", "note": "Its own record lists a doubt. Its deep reference's carrier lies at the surface, so the value depends on that depth. The program warned of one of its states in rev-vdW-DF2 and RPBE.", "r²SCAN+rVV10": 0.95, "HSE06-D3(BJ)": 0.89, "rev-vdW-DF2": 1.24, "RPBE": 1.3}, {"member": "(10-10)", "note": "Its own record lists a doubt. On a finer k-mesh, r²SCAN+rVV10 gives -1.9 eV.", "r²SCAN+rVV10": -1.92, "HSE06-D3(BJ)": -2.42, "rev-vdW-DF2": -1.48, "RPBE": -1.6}], "agreement": {"margin": 0.03, "all methods but RPBE": {"on_each_member's_sign": {"agree": 2, "disagree": 0}, "on_each_pair's_order": {"agree": 1, "disagree": 0}}, "all methods": {"on_each_member's_sign": {"agree": 2, "disagree": 0}, "on_each_pair's_order": {"agree": 1, "disagree": 0}}, "HSE06-D3(BJ) against r²SCAN+rVV10": {"on_each_member's_sign": {"agree": 2, "disagree": 0}, "on_each_pair's_order": {"agree": 1, "disagree": 0}, "mean_difference": -0.28, "mean_absolute_difference_as_percent_of_the_mean_size": 19.5, "mean_absolute_difference_in_changes_between_members_as_percent_of_their_mean_size": 15.3}, "rev-vdW-DF2 against r²SCAN+rVV10": {"on_each_member's_sign": {"agree": 2, "disagree": 0}, "on_each_pair's_order": {"agree": 1, "disagree": 0}, "mean_difference": 0.365, "mean_absolute_difference_as_percent_of_the_mean_size": 25.4, "mean_absolute_difference_in_changes_between_members_as_percent_of_their_mean_size": 5.2}, "RPBE against r²SCAN+rVV10": {"on_each_member's_sign": {"agree": 2, "disagree": 0}, "on_each_pair's_order": {"agree": 1, "disagree": 0}, "mean_difference": 0.335, "mean_absolute_difference_as_percent_of_the_mean_size": 23.3, "mean_absolute_difference_in_changes_between_members_as_percent_of_their_mean_size": 1.0}}}, {"quantity": "the segregation energy from a deep layer to the lowest site in the second outermost layer of the atoms that it replaces, with any cover left in place, in eV", "methods_and_checks": ["Plane-wave PAW DFT on slabs in the DFT code, with no zero-point terms. The structures were relaxed with r²SCAN+rVV10, and any other method is a single point on those. This sort of step missed our check against measurements. Against 6 measured segregation enthalpies on Si(001) and Ge(001), r²SCAN+rVV10 was off by 0.29 eV on average (53% of their mean size), and too low in 4. On the same structures the error was 0.30 eV (53%) in HSE06-D3(BJ), 0.26 eV (47%) in rev-vdW-DF2, 0.28 eV (51%) in RPBE. Of 9 differences over 0.3 eV between those cases, r²SCAN+rVV10 had the right sign in 8, and was off by 0.39 eV (72%) on average. The references are all one laboratory's, from growth that may not have reached equilibrium, and no compound was checked. RPBE has no dispersion term, so can put a state that dispersion binds, as it does a large adsorbed molecule, far too high. The methods' agreement is therefore also counted without it. "], "members": [{"member": "(0001)-2×2 with metal adatoms", "note": "Its own record lists a doubt. Its deep reference's carrier lies at the surface, so the value depends on that depth. The program warned of one of its states in rev-vdW-DF2 and RPBE.", "r²SCAN+rVV10": -1.05, "HSE06-D3(BJ)": -1.11, "rev-vdW-DF2": -1.09, "RPBE": -1.25}, {"member": "(10-10)", "note": "Its own record lists a doubt. On a finer k-mesh, r²SCAN+rVV10 gives -0.76 eV.", "r²SCAN+rVV10": -0.78, "HSE06-D3(BJ)": -1.19, "rev-vdW-DF2": -0.53, "RPBE": -0.57}], "agreement": {"margin": 0.03, "all methods but RPBE": {"on_each_member's_sign": {"agree": 2, "disagree": 0}, "on_each_pair's_order": {"agree": 0, "disagree": 1}}, "all methods": {"on_each_member's_sign": {"agree": 2, "disagree": 0}, "on_each_pair's_order": {"agree": 0, "disagree": 1}}, "HSE06-D3(BJ) against r²SCAN+rVV10": {"on_each_member's_sign": {"agree": 2, "disagree": 0}, "on_each_pair's_order": {"agree": 0, "disagree": 1}, "mean_difference": -0.235, "mean_absolute_difference_as_percent_of_the_mean_size": 25.7, "mean_absolute_difference_in_changes_between_members_as_percent_of_their_mean_size": 129.6}, "rev-vdW-DF2 against r²SCAN+rVV10": {"on_each_member's_sign": {"agree": 2, "disagree": 0}, "on_each_pair's_order": {"agree": 1, "disagree": 0}, "mean_difference": 0.105, "mean_absolute_difference_as_percent_of_the_mean_size": 15.8, "mean_absolute_difference_in_changes_between_members_as_percent_of_their_mean_size": 107.4}, "RPBE against r²SCAN+rVV10": {"on_each_member's_sign": {"agree": 2, "disagree": 0}, "on_each_pair's_order": {"agree": 1, "disagree": 0}, "mean_difference": 0.005, "mean_absolute_difference_as_percent_of_the_mean_size": 22.4, "mean_absolute_difference_in_changes_between_members_as_percent_of_their_mean_size": 151.9}}}]}